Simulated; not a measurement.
{"material": "amorphous SiO₂/largely crystalline HfO₂ with an oxide layer of 50% Cs and 50% Sc", "family": "dipole layers between amorphous silica and largely crystalline hafnia", "design": {"dopant": "Cs", "codopant": "Sc", "share": 50}, "added_cations_1e14_per_cm2": {"Cs": 3.63, "Sc": 3.63}, "method": "Learned potentials made this structure. NEP89 quenched the two films, and PET-MAD relaxed them, and then, with every mass set to 25 u, melted the middle of the stack at 5000 K, held it at 3200 K for 4.5 ps, cooled it to 1400 K in 9 ps and then to 100 K, and relaxed it. r²SCAN at 500 eV (PAW, Γ point, dipole correction) then relaxed it for up to 12 steps, towards 0.12 eV/Å. Atoms tagged 0 stayed where the potentials put them, and those tagged 2 moved as one body. The undoped stacks' and crystalline oxides' values were calculated beforehand in the DFT code, with the same PAW files. A threshold shift is the vacuum step of a blank, which is the same stack with a layer of HfO₂, less this stack's.", "check_against_measurements": "This method missed its check: for six elements, differences between mean shifts were 0.32 V off, where 0.25 was allowed and predicting no change gives 0.44. That supports a large change's direction, and not its size. The other quantities are unchecked. No measured shift was compared for Cs. Measured with Sc alone, in other stacks: −0.05 V for a whole film of its oxide, with fixed charge taken out (Adachi et al., ECS Transactions 11(4), 157, 2007).", "limits": "There is no silicon channel, gate metal or fixed charge, and the layer was put at the interface by hand. The potentials have no explicit long-range electrostatics. PET-MAD's energies favour large dipoles more than r²SCAN's do, so it probably exaggerates differences between layers. The slab's free faces can set its gap. The melt's height is fixed by an assumed volume for each oxide, which the added thickness mostly repeats.", "note": "This is one small glass. Its step scatters from glass to glass by 0.6 to 1.2 V, depending on the layer, so only the mean of many is a prediction. A state's shares are as the DFT code divides it among the atoms, and another division would give other shares.", "zero_of_the_shifts": "The blank only adds HfO₂ to HfO₂, which should shift nothing, yet its vacuum step lies 0.26 ± 0.05 V from that of the stack with no layer, for an unknown cause. So the zero of these shifts is unsure by about that much, and those from the blank were mostly more negative than the measured ones.", "threshold_shift_of_all_cells_V": {"mean": -1.004, "standard_error": 0.094, "cells": 127, "mean_from_the_stack_with_no_layer": -0.738}, "r2SCAN": {"vacuum_step_hafnia_less_silica_eV": 1.687, "slab_gap_eV": 3.499, "highest_filled_state_shares": {"Si": 0.0, "O": 0.94, "Hf": 0.06, "Cs": 0.0, "Sc": 0.0}, "lowest_empty_state_shares": {"Si": 0.29, "O": 0.68, "Hf": 0.0, "Cs": 0.02, "Sc": 0.01}, "threshold_shift_V": -2.084, "largest_force_left_eV_per_angstrom": 0.645, "dopants": {"Cs": {"effective_coordination_number": 7.45, "oxygen_bond_angstrom": 3.118, "share_of_its_oxygens_on_Si": 0.71, "share_of_its_oxygens_on_Hf": 0.36}, "Sc": {"effective_coordination_number": 4.39, "oxygen_bond_angstrom": 2.039, "share_of_its_oxygens_on_Si": 0.29, "share_of_its_oxygens_on_Hf": 0.71}}, "Si_O_Si_bridges": 44, "oxygens_on_one_Si": 8, "O_O_bonds": 0}, "structure_from_the_learned_potentials": {"cell_angstrom": [10.5, 10.5, 31.0], "elements": "Si O O Si Si Si Si O O Si Si O Si O O O O O O Si O O Si O O O O Si O Si O Si O O O O O O Si O O O Si O Si O Si Si O Si O Si Si O O Si O O O O O O O Si O Si O O O O O O O O O O Hf O O O O O O Hf Hf O Hf Hf Hf Hf O Hf O O Hf Hf Hf O O O O O O Hf Hf O O O O O O O Hf O O Hf O O O O O Hf O Hf O O O O O O O Hf O Hf O Hf Hf O O O Hf O Hf Hf Cs O Cs Sc Sc Cs Sc O O O Sc Cs O O O O", "tags": "1110011111001010100011011001101010001010101110000111001010011011011101011112112112111111121112112111212211211121221112212111221212211211211122111111111111111111", "positions_angstrom": [[1.928, 3.203, 11.718], [4.906, 5.607, 10.322], [3.812, 9.432, 12.787], [3.596, 3.694, 6.845], [5.059, 10.08, 8.665], [7.635, 4.328, 12.428], [0.704, 5.704, 16.823], [1.354, 1.807, 11.21], [10.175, 5.47, 15.563], [2.224, 9.876, 13.275], [6.963, 6.134, 8.432], [6.933, 4.547, 8.723], [0.258, 0.585, 11.422], [4.485, 0.013, 5.454], [6.942, 2.906, 12.922], [4.47, 0.942, 7.968], [2.257, 3.288, 13.305], [0.477, 1.61, 8.112], [4.698, 9.013, 7.517], [1.615, 8.083, 7.304], [3.348, 3.568, 10.982], [10.302, 5.949, 9.576], [4.222, 6.594, 6.798], [0.851, 4.473, 11.614], [8.224, 3.937, 10.936], [10.227, 4.294, 7.454], [6.672, 10.283, 8.831], [4.969, 9.53, 11.619], [4.558, 2.099, 12.968], [5.058, 1.201, 6.451], [8.604, 4.875, 13.609], [3.952, 9.093, 6.053], [10.166, 0.054, 9.977], [4.401, 7.62, 5.517], [2.312, 8.982, 6.094], [0.42, 6.954, 7.231], [1.807, 8.898, 14.442], [8.428, 6.353, 7.73], [3.708, 4.634, 9.807], [5.656, 6.439, 7.54], [1.258, 9.847, 11.977], [4.059, 3.789, 8.392], [3.28, 2.207, 13.982], [2.425, 0.852, 13.863], [7.312, 3.291, 9.713], [4.502, 2.638, 6.001], [7.608, 0.792, 7.932], [0.862, 3.185, 7.929], [8.03, 2.126, 8.804], [5.988, 6.556, 11.049], [3.572, 2.592, 15.481], [1.052, 5.14, 10.157], [9.959, 5.845, 7.97], [2.048, 3.235, 6.828], [9.62, 0.924, 12.431], [10.395, 0.1, 8.365], [6.983, 6.976, 9.831], [1.39, 3.783, 9.355], [3.802, 5.15, 6.196], [4.419, 9.726, 10.111], [6.0, 0.281, 11.947], [8.996, 0.065, 7.503], [8.321, 7.24, 15.146], [5.89, 1.951, 12.067], [0.916, 9.347, 8.104], [8.616, 5.667, 15.098], [6.053, 2.562, 10.54], [5.596, 8.003, 11.744], [6.688, 1.162, 6.616], [2.511, 5.81, 9.978], [2.917, 7.122, 7.712], [6.648, 5.624, 12.193], [6.809, 8.242, 21.515], [1.603, 3.404, 20.835], [6.456, 9.32, 15.135], [6.815, 0.205, 25.546], [7.292, 5.527, 18.021], [6.694, 1.186, 20.475], [8.745, 5.981, 23.906], [8.752, 4.481, 18.864], [3.921, 2.279, 18.686], [10.009, 3.941, 23.164], [6.438, 3.599, 18.308], [7.783, 2.714, 19.612], [9.971, 7.607, 19.608], [6.381, 3.586, 20.95], [2.625, 1.426, 20.025], [5.238, 6.89, 21.005], [0.247, 2.308, 22.185], [5.342, 5.782, 24.415], [9.24, 7.504, 21.739], [5.77, 2.153, 22.394], [3.538, 7.704, 21.904], [3.655, 9.373, 24.374], [7.015, 9.776, 20.201], [10.403, 5.884, 22.599], [7.681, 7.56, 23.199], [3.461, 10.423, 21.359], [9.562, 2.844, 20.618], [5.872, 5.886, 19.395], [6.727, 4.783, 25.389], [0.151, 6.146, 18.257], [0.447, 7.482, 23.67], [5.575, 9.824, 24.355], [2.754, 8.765, 20.23], [3.319, 7.636, 18.587], [7.489, 2.648, 23.456], [6.166, 6.12, 22.616], [0.958, 8.34, 20.965], [5.716, 7.471, 17.162], [2.067, 2.444, 23.29], [3.912, 5.225, 20.869], [2.819, 0.516, 23.118], [6.14, 7.852, 24.526], [9.048, 9.846, 16.726], [7.598, 8.574, 16.591], [4.029, 2.506, 21.224], [6.46, 0.237, 22.738], [4.701, 4.068, 23.392], [9.024, 9.578, 19.986], [3.588, 6.513, 24.917], [3.021, 4.071, 22.347], [1.022, 0.369, 16.654], [10.175, 0.253, 18.122], [8.623, 9.239, 23.817], [9.967, 0.773, 23.261], [1.138, 2.049, 18.699], [8.979, 2.368, 25.495], [0.048, 5.679, 20.597], [1.915, 5.607, 22.883], [4.535, 1.259, 23.942], [0.222, 4.082, 19.337], [8.715, 1.62, 18.242], [8.257, 0.897, 24.376], [3.047, 10.25, 18.846], [10.318, 9.267, 22.517], [8.381, 4.024, 24.59], [0.602, 8.852, 18.41], [1.059, 0.667, 21.239], [8.261, 7.32, 18.32], [2.538, 7.64, 23.673], [1.533, 9.571, 23.422], [4.838, 3.933, 19.574], [4.738, 9.103, 18.011], [1.965, 6.3, 13.471], [6.617, 9.822, 18.164], [6.454, 1.806, 16.059], [2.716, 2.931, 17.268], [1.742, 9.089, 16.563], [10.053, 2.211, 14.896], [3.855, 6.385, 16.932], [5.063, 8.777, 20.0], [1.079, 4.163, 17.26], [3.742, 9.359, 16.274], [4.717, 8.497, 14.759], [8.596, 8.78, 12.677], [7.596, 4.928, 16.097], [4.313, 6.676, 14.997], [1.854, 6.722, 16.355], [3.787, 4.621, 17.779]]}, "structure_after_r2SCAN": {"cell_angstrom": [10.5, 10.5, 31.0], "elements": "Si O O Si Si Si Si O O Si Si O Si O O O O O O Si O O Si O O O O Si O Si O Si O O O O O O Si O O O Si O Si O Si Si O Si O Si Si O O Si O O O O O O O Si O Si O O O O O O O O O O Hf O O O O O O Hf Hf O Hf Hf Hf Hf O Hf O O Hf Hf Hf O O O O O O Hf Hf O O O O O O O Hf O O Hf O O O O O Hf O Hf O O O O O O O Hf O Hf O Hf Hf O O O Hf O Hf Hf Cs O Cs Sc Sc Cs Sc O O O Sc Cs O O O O", "tags": "1110011111001010100011011001101010001010101110000111001010011011011101011112112112111111121112112111212211211121221112212111221212211211211122111111111111111111", "positions_angstrom": [[1.924, 3.158, 11.738], [4.953, 5.537, 10.401], [3.871, 9.301, 12.692], [3.596, 3.694, 6.845], [5.059, 10.08, 8.665], [7.752, 4.203, 12.402], [1.102, 5.313, 16.623], [1.29, 1.814, 11.174], [10.755, 5.029, 15.222], [2.314, 9.699, 13.174], [6.963, 6.134, 8.432], [6.933, 4.547, 8.723], [0.308, 0.504, 11.419], [4.485, 0.013, 5.454], [6.987, 2.807, 12.848], [4.47, 0.942, 7.968], [2.298, 3.118, 13.31], [0.477, 1.61, 8.112], [4.698, 9.013, 7.517], [1.615, 8.083, 7.304], [3.336, 3.531, 10.976], [10.338, 5.94, 9.571], [4.222, 6.594, 6.798], [0.92, 4.492, 11.644], [8.29, 3.858, 10.88], [10.227, 4.294, 7.454], [6.672, 10.283, 8.831], [5.06, 9.439, 11.618], [4.561, 1.957, 12.774], [5.058, 1.201, 6.451], [8.83, 4.645, 13.504], [3.952, 9.093, 6.053], [10.165, 0.042, 9.963], [4.401, 7.62, 5.517], [2.312, 8.982, 6.094], [0.42, 6.954, 7.231], [1.783, 8.664, 14.244], [8.428, 6.353, 7.73], [3.738, 4.606, 9.838], [5.656, 6.439, 7.54], [1.391, 9.8, 11.832], [4.059, 3.789, 8.392], [3.369, 2.01, 13.882], [2.502, 0.662, 13.813], [7.314, 3.28, 9.697], [4.502, 2.638, 6.001], [7.608, 0.792, 7.932], [0.862, 3.185, 7.929], [8.03, 2.126, 8.804], [6.079, 6.481, 11.087], [3.855, 2.343, 15.335], [1.088, 5.134, 10.173], [9.959, 5.845, 7.97], [2.048, 3.235, 6.828], [9.695, 0.719, 12.484], [10.395, 0.1, 8.365], [6.999, 6.953, 9.827], [1.39, 3.783, 9.355], [3.802, 5.15, 6.196], [4.486, 9.632, 10.101], [6.108, 0.187, 11.888], [8.996, 0.065, 7.503], [8.829, 6.858, 15.192], [5.95, 1.849, 11.989], [0.916, 9.347, 8.104], [9.142, 5.302, 15.016], [6.062, 2.525, 10.481], [5.718, 7.919, 11.794], [6.688, 1.162, 6.616], [2.555, 5.792, 9.959], [2.917, 7.122, 7.712], [6.814, 5.55, 12.183], [7.455, 7.755, 21.33], [2.224, 2.945, 20.712], [7.118, 9.017, 14.994], [7.473, -0.29, 25.377], [8.072, 5.116, 18.024], [7.31, 0.693, 20.325], [9.403, 5.486, 23.737], [9.294, 4.108, 19.142], [4.524, 1.824, 18.475], [10.667, 3.446, 22.996], [7.108, 3.174, 18.174], [8.38, 2.23, 19.511], [10.53, 7.225, 19.415], [7.001, 3.122, 20.796], [3.29, 0.999, 19.902], [5.879, 6.42, 20.814], [0.91, 1.81, 22.074], [6.001, 5.287, 24.247], [9.887, 6.993, 21.56], [6.421, 1.665, 22.237], [4.191, 7.232, 21.735], [4.314, 8.878, 24.205], [7.609, 9.274, 20.004], [11.073, 5.403, 22.397], [8.34, 7.065, 23.031], [4.175, 9.97, 21.202], [10.207, 2.245, 20.49], [6.419, 5.46, 19.108], [7.386, 4.288, 25.221], [0.111, 5.856, 17.789], [1.106, 6.987, 23.501], [6.233, 9.329, 24.187], [3.369, 8.322, 20.148], [3.889, 7.222, 18.506], [8.147, 2.153, 23.287], [6.796, 5.65, 22.432], [1.546, 7.928, 20.77], [6.144, 7.273, 16.824], [2.725, 1.95, 23.122], [4.589, 4.748, 20.731], [3.478, 0.021, 22.949], [6.799, 7.357, 24.357], [9.675, 9.471, 16.69], [8.147, 8.313, 16.56], [4.68, 2.051, 21.043], [7.119, -0.258, 22.57], [5.359, 3.573, 23.224], [9.653, 9.21, 19.85], [4.247, 6.018, 24.749], [3.689, 3.59, 22.195], [1.622, 0.027, 16.586], [10.814, -0.108, 18.079], [9.282, 8.744, 23.648], [10.626, 0.278, 23.092], [1.762, 1.648, 18.596], [9.638, 1.874, 25.326], [0.88, 5.306, 20.313], [2.574, 5.112, 22.714], [5.194, 0.764, 23.773], [0.794, 3.568, 19.291], [9.402, 1.312, 18.049], [8.915, 0.402, 24.208], [3.593, 9.824, 18.731], [10.966, 8.773, 22.385], [9.04, 3.529, 24.422], [1.156, 8.416, 18.219], [1.768, 0.196, 21.083], [8.549, 7.129, 18.41], [3.197, 7.145, 23.505], [2.192, 9.076, 23.253], [5.464, 3.484, 19.378], [5.179, 8.788, 17.86], [2.649, 6.138, 13.329], [7.07, 9.549, 17.973], [6.725, 1.508, 15.908], [3.165, 2.541, 17.197], [2.11, 8.684, 16.318], [10.274, 1.805, 15.039], [4.337, 5.947, 16.878], [5.7, 8.303, 19.78], [1.524, 3.842, 17.247], [4.147, 8.828, 16.052], [5.497, 7.868, 14.918], [8.974, 8.449, 12.715], [8.306, 4.478, 16.112], [4.845, 6.062, 14.938], [2.326, 6.304, 16.288], [4.26, 4.184, 17.719]]}, "run_times": ["melt and quench of 2 cells with the learned potential PET-MAD, 64 runs (160 atoms): 2,066 to 4,854 s each on 4 vCPUs (AMD EPYC, Intel Xeon).", "r²SCAN relaxation, 127 runs (160 atoms): 124 to 1,353 s each on 16 vCPUs (AMD EPYC, Intel Xeon).", "HSE06 single point, 4 runs (160 atoms): 469 to 1,361 s each on 16 vCPUs (AMD EPYC, Intel Xeon)."]}